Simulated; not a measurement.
{"formula": "Ba3Sr2Mg2", "space_group": "R-3m", "property": "electric field gradients and quadrupole couplings", "method": {"name": "r²SCAN", "program": "dft", "known_error": "In our tests on 74 crystals, none a known magnet or with a U, 83 quadrupole couplings lay typically 10% from the measured ones, but small ones can be far off, and in four salts with nearly degenerate d orbitals Fe's Mössbauer splittings were mostly 1.6 to 3 times too large."}, "notes": ["The gradients are for atoms at rest. Vzz is the tensor's principal value of largest size. A coupling is the size of eQVzz/h, for the isotope's tabulated quadrupole moment Q (Stone, IAEA, INDC(NDS)-0833, 2021). A site's number counts its element's sites in the structure's order."], "caution": "Some of these results are doubtful; see the notes after them.", "values": {"sites": {"Ba1": {"Vzz_1e21_V_per_m2": 6.56, "asymmetry": 0.14, "isotope": "137Ba", "quadrupole_coupling_size_MHz": 37.4, "highest_NQR_line_MHz": 18.8}, "Ba2": {"Vzz_1e21_V_per_m2": -5.54, "asymmetry": 0.01, "isotope": "137Ba", "quadrupole_coupling_size_MHz": 31.6, "highest_NQR_line_MHz": 15.8}, "Sr": {"Vzz_1e21_V_per_m2": -1.11, "asymmetry": 0.15, "isotope": "87Sr", "quadrupole_coupling_size_MHz": 8.18, "highest_NQR_line_MHz": 1.36}, "Mg": {"Vzz_1e21_V_per_m2": 0.55, "asymmetry": 0.04, "Vzz_axis": "along c (along its bonds to Ba and Sr)", "isotope": "25Mg", "quadrupole_coupling_size_MHz": 2.65, "highest_NQR_line_MHz": 0.794}}}, "structure": {"cell": {"a": 6.386, "c": 28.219}, "sites": [["Ba", "3a", 0, 0, 0], ["Ba", "6c", 0, 0, 0.1474], ["Sr", "6c", 0, 0, 0.4111], ["Mg", "6c", 0, 0, 0.2756]], "relaxed_in": "r²SCAN", "starting_structure": "a calculated one from the Alexandria database"}, "ground_state": {"method": "r²SCAN", "program": "dft", "energy_above_hull_meV_per_atom": 70, "magnetic_order": "antiferromagnetic"}, "notes_on_the_results": {"notes": ["The run for the nuclei lost most of the crystal's weak moments, so its values aren't those of the magnetic state.", "At Ba1, Ba2 and Sr, a coarser mesh of k-points may change the gradient by up to a quarter, or by 0.04 × 10²¹ V/m² where it is small.", "The remaining notes are on the crystal's structure and ground state.", "Only some starts reach its moments, and DFT often gives such a metal moments that the real one lacks, so this one's may not be real.", "In its magnetic order, a distortion strains the crystal by up to 0.8% and shifts atoms by up to 0.02 Å, which is averaged out in the structure that is given."]}, "run_times": {"this_property": ["r²SCAN single point with electric field gradients, 2 runs (14 atoms, spin-polarised): 4.6 min (144 k-points) and 7.8 min (300 k-points) on 16 vCPUs (AMD EPYC)."]}}